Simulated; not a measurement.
{"formula": "LaSbS2Br2", "space_group": "P2_1/c", "property": "point defect", "of": {"defect": "Mg on La's site", "site": ["La", "4e", 0.3775, 0.6239, 0.256]}, "method": {"name": "HSE06 supercell at one k-point, with the atoms held where r²SCAN+rVV10 left them after a search in PBEsol, and corrected for its size", "program": "VASP 6.6.1, with our DFT code for the band gap and the permittivities, and pydefect 0.10.1 for the correction"}, "notes": ["This Mg has no valence electron left to give once the defect's charge is −1, so at +1 the further holes are on the host's atoms. Only the nearest neighbours are listed, so longer bonds may be left out.", "The remaining notes are on the crystal's structure and ground state.", "The gap in r²SCAN+rVV10 is typically 20 to 30% too narrow, by our tests."], "caution": "Some of these results are doubtful; see the notes after them.", "values": {"host_band_gap_eV": 2.99, "stable_charges": [1, -1], "transition_levels": [{"charges": "+1/-1", "above_valence_band_eV": 0.64, "below_conduction_band_eV": 2.35}]}, "structure": {"cell": {"a": 8.796, "b": 9.226, "c": 17.235, "beta": 104.43}, "sites": [["La", "4e", 0.1125, 0.1307, 0.2354], ["La", "4e", 0.3775, 0.6239, 0.256], ["Sb", "4e", 0.2277, 0.6584, 0.9462], ["Sb", "4e", 0.2328, 0.0464, 0.9569], ["S", "4e", 0.0287, 0.6498, 0.4492], ["S", "4e", 0.1613, 0.6699, 0.8017], ["S", "4e", 0.1644, 0.0703, 0.8121], ["S", "4e", 0.4262, 0.6481, 0.4483], ["Br", "4e", 0.0532, 0.617, 0.1261], ["Br", "4e", 0.3375, 0.5668, 0.6573], ["Br", "4e", 0.3419, 0.1801, 0.6647], ["Br", "4e", 0.4223, 0.1208, 0.3685]], "relaxed_in": "r²SCAN+rVV10", "starting_structure": "a measured one from the Crystallography Open Database"}, "ground_state": {"method": "r²SCAN+rVV10", "program": "our DFT code", "energy_above_hull_meV_per_atom": 0, "magnetic_order": "none"}, "notes_on_the_results": {"notes": ["Charges from +1 to −1 were calculated, in a supercell of 96 atoms whose images lie 12.7 Å apart. There, at one mean-value k-point, away from Γ, VASP relaxed ten defect structures with PBEsol, and then, with r²SCAN+rVV10, the best at each charge that the defect held. A relaxation stops, often at its first step in the second functional, once it is predicted to gain under 4 meV more in the first or 8 meV in the second, and that gain is counted. One that runs out of steps may have up to 50 meV left. The size correction (after Kumagai and Oba) uses a static permittivity of 9.7 to 13.4 by axis. Of two sites it is on the one that is lowest at a charge of −1, by 0.41 eV in PBEsol. Its other charges were started only there, and on another site its levels may differ.", "VASP then ran HSE06 on three of the defect's structures and on the perfect cell, with the atoms held. Those are the states that were stable in r²SCAN or might become so, and the hybrid hasn't tested any other charge. The valence-band top is the perfect cell's highest level, moved by r²SCAN's step from its k-point to the true top, and the gap of 3.0 eV is HSE06's by our DFT code. These values leave out spin–orbit coupling, which narrows the ground state's gap by 0.07 eV.", "As the Fermi level rises through the gap, the defect's charge goes from +1 to −1. (+1/−1) lies 0.64 eV above the valence-band top and 2.35 eV below the conduction-band bottom. It takes more than one electron at once (negative U), and there the charge 0 lies 0.47 eV higher.", "Counting from the valence-band top, the study from r²SCAN+rVV10's energies, in the same gap, has (+1/−1) at 0.61 eV.", "At a charge of −1, it has 3 S at 2.54 to 2.59 Å and 2 Br at 2.65 to 2.73 Å, where La had 3 S at 2.93 to 3.24 Å and 6 Br at 3.09 to 3.30 Å (of which 4 Br are now 3.86 to 4.37 Å away), and lies 1.1 Å off the site. At a charge of +1, it has 3 S at 2.52 to 2.57 Å and 2 Br at 2.63 to 2.73 Å, where La had 3 S at 2.93 to 3.24 Å and 6 Br at 3.09 to 3.30 Å (of which 4 Br are now 3.98 to 4.53 Å away), and lies 1.1 Å off the site, and two S have formed a bond of 2.10 Å.", "Not every starting structure settled in the search for a distortion that traps a hole at a charge of −1, so a lower state at a charge of 0 may have been missed.", "HSE06 often makes so wide a gap too narrow, by a few tenths of an eV or, in the widest, by over 2 eV, so levels may lie further from one edge or both than is given, and one just inside the true gap may be missed."], "on_the_method": {"known_error": "Only two deep acceptors' levels were checked, which were 0.06 and 0.13 eV deeper than measured."}}, "run_times": {"this_property": ["Our DFT code, r²SCAN single point, 2 runs (48 atoms): 24 s (36 k-points) and 37 s (12 k-points) on 16 vCPUs.", "Our DFT code, r²SCAN single point with band energies, 2 runs (48 atoms, 12 k-points): 36 s (bands at 38 k-points) and 37 s (bands at 37 k-points) on 16 vCPUs (AMD EPYC).", "Our DFT code, HSE06 single point with band energies (48 atoms, 4 k-points, bands at 3 k-points): 15 min on 32 vCPUs (Intel Xeon).", "Our DFT code, r²SCAN single point with band energies (48 atoms, 16 k-points, bands at 4 k-points): 39 s on 16 vCPUs (Intel Xeon).", "Our DFT code, r²SCAN DFPT Γ-point phonons, permittivity and Born charges with their ground state (48 atoms, 12 k-points, further k-points of its own for the field's response): 15 min on 16 vCPUs (Intel Xeon).", "pydefect, finite-size charge corrections, 23 runs: 2 to 5 s each on 4 vCPUs, summing to 68 s.", "Its runs, timed or not, include those on the perfect crystal, and the semilocal search for the defect's structures."]}}